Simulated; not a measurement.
{"formula": "La2In", "space_group": "P-6m2", "property": "surface energy and work function", "of": {"face": "(0 0 0 1)", "terminations": ["half a plane of La, with LaIn at 1.61 Å beneath it as cut", "half a plane of La, with LaIn at 1.93 Å beneath it as cut"]}, "method": {"name": "r²SCAN on a slab", "program": "dft", "known_error": "In our r²SCAN tests on four faces of Fe and Ni, work functions were 0.25 to 1.0 eV too low, and Fe's mean surface energy matched measurement; other magnets' are untested."}, "notes": ["The surface stress is rough: in our test on one face of a metal, it went from 0.8 to 1.9 N/m with the mesh and the thickness.", "The moments are sizes, for each element's outermost atoms, however deep those lie. Each is within a sphere whose radius is about 0.4 of its atom's shortest bond, so a change in that bond at the face changes the value by that alone.", "The cut leaves half of one plane on each side, and a face that ends in a whole plane can have very different values.", "The cut breaks 17.7 La–In (3.54 to 3.82 Å) and 14.2 La–La (3.23 to 3.86 Å) bonds per nm², for the two new faces together.", "The slab's two sides differ, so its energy and stress are their means, and any pair of numbers is in the order of the terminations.", "The slab is bare and stoichiometric. A learned potential (PET-OMat) chose its cut and starting positions, from which r²SCAN relaxed it, with its middle held. A reconstruction may have been missed, and no other thickness was tried."], "caution": "Some of these results are doubtful; see the notes after them.", "values": {"mean_surface_energy_J_per_m2": 0.87, "work_function_eV": [2.75, 2.6], "mean_tensile_surface_stress_averaged_over_directions_N_per_m": 0.8, "outer_atoms_move_out_from_slab_middle_A": [{"La": -0.36}, {"La": -0.5}], "moment_within_spheres_of_topmost_atoms_μB": [{"La": 0.18}, {"La": 0.38}], "their_moment_within_spheres_in_the_crystal_μB": [{"La": 0.34}, {"La": 0.34}]}, "structure": {"cell": {"a": 5.706, "c": 7.082}, "sites": [["La", "1a", 0, 0, 0], ["La", "1d", "1/3", "2/3", 0.5], ["La", "2i", "2/3", "1/3", 0.2278], ["In", "1b", 0, 0, 0.5], ["In", "1c", "1/3", "2/3", 0]], "relaxed_in": "r²SCAN", "starting_structure": "a calculated one from the Materials Project", "slab": {"atoms": 24, "thickness_A": 14.2, "surface_cell": {"a": 5.71, "b": 9.88, "gamma": 90.0}}}, "ground_state": {"method": "r²SCAN", "program": "dft", "energy_above_hull_meV_per_atom": 7, "magnetic_order": "antiferromagnetic"}, "notes_on_the_results": {"notes": ["Those differ slightly, which adds to the error of any difference between the runs, and can by itself fail a check.", "The slab was started in the crystal's magnetic order, and no other was tried, but the spins of some La atoms near a face turned over.", "Another cut of this face gives 0.83 J/m², as the mean of its two sides.", "The remaining notes are on the crystal's structure and ground state.", "The crystal's relaxation began in space group P6_3/mmc with 6 atoms in the primitive cell, and didn't keep that symmetry.", "DFT often gives a metal weak moments that the real one lacks, so this one's may not be real."]}, "run_times": {"this_property": ["The learned potential PET-OMat, first guess at the structure, which DFT may not use (12 atoms): 9 s on 4 vCPUs (AMD EPYC).", "The learned potential PET-OMat, screening and relaxations of candidate slabs, 3 runs (at most 96 atoms): from 68 s (1 face) to 7.1 min (13 faces) on 16 vCPUs (AMD EPYC), summing to 10 min.", "r²SCAN relaxation in a fixed cell, 5 runs (spin-polarised, cell with vacuum): from 54 s (12 atoms, 49 k-points, 5 steps) to 9.8 min (36 atoms, 21 k-points, 6 steps) on 16 vCPUs (AMD EPYC), summing to 20 min.", "r²SCAN single point, 9 runs (spin-polarised): from 27 s (12 atoms, 500 k-points) to 9.2 min (36 atoms, 40 k-points, cell with vacuum) on 16 vCPUs (AMD EPYC), summing to 30 min.", "r²SCAN relaxation in a fixed cell, with its SCF unconverged (24 atoms, 28 k-points, spin-polarised, cell with vacuum): 22 min on 16 vCPUs (AMD EPYC).", "r²SCAN relaxation in a fixed cell (24 atoms, 28 k-points, spin-polarised, cell with vacuum, 8 steps): 90 min on 32 vCPUs (AMD EPYC).", "Together these used 70 vCPU-hours.", "These runs were for 5 cuts of its faces together."]}}